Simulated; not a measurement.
{"material": "amorphous Hf₆₄La₂₅Zr₁₁ oxynitride with 34% N", "family": "amorphous high-κ oxides", "design": {"base": "Hf", "second": "La", "second_percent": 25, "third": "Zr", "third_percent": 11, "fourth": null, "fourth_percent": 0, "nitrogen": 34}, "nominal_atomic_percent": {"Hf": 24.59, "La": 9.61, "N": 20.94, "O": 40.64, "Zr": 4.23}, "method": "One cell of this glass, which learned potentials quenched from the melt and DFT then relaxed. One cell's values scatter about the glass's. Springs kept the hot anions from pairing. So fast a quench leaves more disorder than a real glass has, and the composition may really crystallise or unmix. VASP then calculated the cells in r²SCAN+rVV10 at one k-point, without spin. A cell counts as relaxed if no force is over 0.15 eV/Å. A learned potential proposes how the ions follow a strain or a field, and directions in which it slides are pinned. That can leave one cell's modulus a fifth too high. The moduli are Voigt's averages, an upper bound. Neighbours are counted within 1.32 times the cation's usual distance to its three nearest anions, and their means are over the cations. The mean bond length averages each kind of bond's median. The formation energy is from the elements' crystals and molecules, whose runs had their own cutoff and k-meshes, with no correction. The electrons' responses are plain r²SCAN's. The spectrum is of independent electrons on a finer mesh, with the empty bands raised by HSE06's shift. Tauc's line is fitted where α is 30,000 to 200,000 per cm, and no gap is given where it ends well below the cells' lowest transitions. The index is at 633 nm, from ε∞ in a finite field, with that spectrum's dispersion.", "check_against_measurements": {"summary": "Against measurements on dense films and bulk glasses of oxides and oxynitrides, this method's mean error, and its root-mean-square error in a change, were: density 1% low and 5% (45 cases); Young's modulus 18% low and 21% (29 cases); index 1% high and 3% (34 cases); dielectric constant κ 3% low and 37% (76 cases); Tauc gap 13% low and 23% (31 cases, and 1 with no value). Over amorphous materials of all sorts, they were 1% high and 2% for 50 bond lengths, and 1% high and 13% for 53 coordination numbers. No formation energy or thermal conductivity was compared.", "properties": {"density": {"bar": "met", "least_change_taken_as_resolved": "12%"}, "Young's modulus": {"bar": "missed, with an error in a change of 21% (23% among films), against a bar of 11% and 64% for predicting no change", "least_change_taken_as_resolved": "26%"}, "refractive index": {"bar": "missed, with an error in a change of 4.1% among films, against a bar of 3.5% and 19% for predicting no change", "least_change_taken_as_resolved": "7%"}, "dielectric constant κ": {"bar": "missed, with an error in a change of 37% (45% among films), against a bar of 15% and 90% for predicting no change", "least_change_taken_as_resolved": "57%"}, "Tauc gap": {"bar": "missed, with an error in a change of 23%, against a bar of 9% and 39% for predicting no change", "least_change_taken_as_resolved": "26%"}, "mean bond length": {"bar": "missed, with an error in a change of 2.7% among films, against a bar of 2% and 22% for predicting no change", "least_change_taken_as_resolved": "4%"}, "mean coordination number": {"bar": "missed, with an error in a change of 13% (15% among films), against a bar of 10% and 69% for predicting no change", "least_change_taken_as_resolved": "17%"}}}, "atoms_in_the_cell": {"Hf": 25, "La": 9, "N": 21, "O": 40, "Zr": 4}, "density_g_per_cm3": 8.341, "youngs_modulus_gpa": 130.882, "mean_coordination": 5.947, "mean_bond_length_angstrom": 2.24, "formation_energy_ev_per_atom": -3.0, "bulk_modulus_gpa": 119.635, "shear_modulus_gpa": 49.664, "failures": [], "structure_from_the_learned_potential": {"cubic_cell_side_angstrom": 11.182, "positions_angstrom": {"Hf": [[7.893, 10.681, 9.201], [11.138, 7.053, 2.179], [7.191, 1.529, 3.208], [8.858, 4.908, 7.198], [6.635, 8.539, 3.356], [10.93, 7.309, 6.048], [10.079, 10.163, 6.995], [5.819, 5.121, 8.633], [5.738, 6.318, 0.495], [6.127, 10.55, 0.92], [1.949, 9.06, 3.974], [9.39, 9.86, 3.792], [8.577, 8.409, 0.789], [6.833, 2.491, 9.121], [5.707, 6.78, 5.868], [3.897, 8.774, 1.575], [9.088, 1.999, 6.056], [2.872, 0.242, 10.527], [5.872, 3.16, 5.504], [8.746, 1.397, 0.66], [8.079, 7.529, 8.691], [2.579, 5.72, 7.977], [5.214, 2.876, 1.047], [0.582, 10.947, 1.777], [2.089, 10.389, 7.384]], "La": [[3.491, 5.445, 3.425], [0.405, 2.448, 9.193], [3.541, 0.987, 3.533], [8.354, 5.202, 3.468], [5.926, 10.77, 6.519], [0.17, 8.285, 9.623], [0.243, 3.349, 1.975], [0.715, 4.023, 5.699], [4.465, 8.552, 9.239]], "N": [[0.18, 10.041, 3.639], [2.309, 9.853, 2.048], [4.463, 10.107, 11.086], [7.952, 4.497, 9.062], [2.712, 1.045, 8.651], [1.265, 1.291, 2.88], [5.887, 3.582, 10.456], [7.953, 10.216, 0.037], [8.679, 8.124, 2.876], [0.609, 8.895, 7.187], [7.103, 6.273, 7.17], [2.397, 10.565, 5.215], [5.555, 2.78, 3.291], [10.067, 3.236, 7.379], [10.01, 5.459, 1.776], [5.508, 3.296, 7.603], [9.357, 9.28, 8.715], [2.059, 3.815, 7.798], [6.71, 1.332, 1.132], [6.296, 8.137, 1.311], [8.867, 6.969, 10.55]], "O": [[6.23, 6.82, 9.82], [9.727, 0.132, 1.869], [6.004, 8.713, 5.33], [5.13, 10.084, 2.696], [7.473, 10.597, 3.413], [8.66, 2.626, 2.501], [9.846, 6.671, 7.802], [3.751, 1.596, 0.804], [7.2, 1.468, 5.26], [1.665, 6.359, 1.487], [1.564, 6.389, 9.568], [9.727, 0.177, 5.202], [6.419, 6.569, 3.909], [3.61, 7.8, 3.409], [9.464, 8.778, 5.583], [8.516, 1.397, 9.83], [6.713, 9.11, 8.422], [7.237, 5.157, 1.247], [9.83, 3.091, 0.059], [4.026, 9.79, 7.395], [1.634, 4.324, 3.529], [6.15, 0.58, 8.791], [0.337, 0.454, 7.144], [4.643, 1.512, 5.731], [3.875, 7.253, 0.229], [4.299, 4.85, 1.249], [1.483, 3.759, 11.088], [9.884, 5.633, 5.374], [0.619, 7.4, 4.103], [7.873, 3.809, 5.658], [8.511, 0.398, 7.38], [2.121, 2.1, 5.594], [1.448, 6.234, 6.41], [10.694, 8.579, 0.884], [4.365, 6.611, 7.412], [0.948, 0.591, 11.066], [3.952, 5.282, 9.571], [2.177, 9.671, 9.472], [4.848, 4.926, 5.3], [10.494, 2.478, 4.676]], "Zr": [[3.389, 2.347, 7.283], [8.753, 4.943, 11.094], [0.623, 0.717, 4.802], [2.565, 5.387, 11.113]]}}, "structure_relaxed_by_dft": {"cubic_cell_side_angstrom": 11.176, "positions_angstrom": {"Hf": [[7.882, 10.683, 9.178], [11.098, 7.099, 2.212], [7.207, 1.539, 3.19], [8.851, 4.901, 7.195], [6.649, 8.511, 3.351], [10.912, 7.285, 6.047], [10.066, 10.146, 6.971], [5.776, 5.128, 8.626], [5.737, 6.32, 0.492], [6.124, 10.554, 0.928], [1.954, 9.038, 3.996], [9.382, 9.872, 3.781], [8.582, 8.438, 0.778], [6.826, 2.511, 9.109], [5.703, 6.777, 5.864], [3.891, 8.781, 1.584], [9.087, 1.993, 6.057], [2.855, 0.223, 10.54], [5.863, 3.156, 5.483], [8.748, 1.365, 0.633], [8.077, 7.521, 8.684], [2.572, 5.706, 7.993], [5.207, 2.889, 1.029], [0.572, 10.892, 1.763], [2.076, 10.375, 7.391]], "La": [[3.51, 5.449, 3.432], [0.394, 2.455, 9.225], [3.54, 0.967, 3.51], [8.331, 5.18, 3.455], [5.903, 10.758, 6.513], [0.148, 8.271, 9.638], [0.22, 3.297, 2.01], [0.73, 4.019, 5.694], [4.454, 8.526, 9.238]], "N": [[0.188, 10.008, 3.641], [2.304, 9.843, 2.051], [4.468, 10.098, 11.071], [7.931, 4.491, 9.08], [2.697, 1.035, 8.668], [1.271, 1.265, 2.877], [5.798, 3.578, 10.405], [7.983, 10.267, 0.049], [8.703, 8.087, 2.879], [0.604, 8.883, 7.177], [7.097, 6.255, 7.162], [2.392, 10.567, 5.216], [5.576, 2.811, 3.281], [10.065, 3.228, 7.386], [10.023, 5.467, 1.781], [5.496, 3.296, 7.585], [9.34, 9.277, 8.696], [2.065, 3.798, 7.817], [6.719, 1.35, 1.122], [6.324, 8.16, 1.29], [8.926, 7.002, 10.537]], "O": [[6.254, 6.806, 9.817], [9.706, 0.143, 1.924], [6.044, 8.704, 5.33], [5.11, 10.095, 2.687], [7.453, 10.579, 3.364], [8.667, 2.659, 2.497], [9.834, 6.661, 7.797], [3.754, 1.578, 0.818], [7.198, 1.467, 5.234], [1.654, 6.474, 1.485], [1.53, 6.383, 9.561], [9.721, 0.172, 5.178], [6.401, 6.541, 3.889], [3.644, 7.816, 3.429], [9.472, 8.762, 5.573], [8.504, 1.407, 9.804], [6.696, 9.099, 8.442], [7.244, 5.133, 1.182], [9.841, 3.078, 0.051], [4.009, 9.746, 7.372], [1.662, 4.308, 3.508], [6.151, 0.591, 8.74], [0.336, 0.436, 7.127], [4.644, 1.509, 5.715], [3.9, 7.259, 0.24], [4.296, 4.856, 1.257], [1.471, 3.789, 11.126], [9.886, 5.604, 5.369], [0.628, 7.372, 4.121], [7.869, 3.789, 5.675], [8.511, 0.389, 7.359], [2.121, 2.093, 5.599], [1.451, 6.228, 6.428], [10.7, 8.652, 0.897], [4.375, 6.567, 7.416], [0.906, 0.586, 11.063], [3.935, 5.34, 9.599], [2.173, 9.658, 9.484], [4.825, 4.921, 5.3], [10.502, 2.472, 4.673]], "Zr": [[3.397, 2.335, 7.291], [8.808, 4.962, 11.091], [0.63, 0.717, 4.794], [2.54, 5.429, 11.142]]}}, "run_times": ["melt and quench on the learned potential PET-MAD-S 1.6 (with VASP's single points, to correct its pressure), 6 runs (96 to 104 atoms): 5,338 to 5,751 s each on 4 vCPUs (AMD EPYC).", "r²SCAN+rVV10 relaxation in VASP, 6 runs (96 to 104 atoms): 574 to 2,269 s each on 16 vCPUs (AMD EPYC, Intel Xeon).", "r²SCAN response to a field in VASP, 4 runs (96 to 104 atoms): 2,860 to 5,874 s each on 16 vCPUs (AMD EPYC).", "r²SCAN+rVV10 force constants in VASP, 4 runs (96 to 104 atoms): 725 to 1,148 s each on 16 vCPUs (AMD EPYC, Intel Xeon).", "r²SCAN+rVV10 elastic constants in VASP, 6 runs (96 to 104 atoms): 2,199 to 5,949 s each on 16 vCPUs (AMD EPYC, Intel Xeon).", "HSE06 levels in VASP, 4 runs (96 to 104 atoms): 369 to 770 s each on 16 vCPUs (AMD EPYC).", "r²SCAN optical spectrum in VASP, 4 runs (96 to 104 atoms): 1,157 to 1,873 s each on 16 vCPUs (AMD EPYC)."]}